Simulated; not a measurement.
{"title": "Selective deposition: H₂ [hydrogen] on what Mo(C₆H₆)₂ [bis(benzene)molybdenum] leaves on amorphous WO₃ with 4.1 OH per nm² (a model of tungsten's native oxide)", "notation": "A star marks what is bound to the surface. ·H marks a molecule or ligand that has taken up a hydrogen. C₆H₆ is benzene. Where an atom is called the face's, it may be the fragment's.", "series": [{"series": "Selective deposition: H₂ [hydrogen] on what Mo(C₆H₆)₂ [bis(benzene)molybdenum] leaves on each surface", "what_changes": "the surface"}, {"series": "Selective deposition: H₂ [hydrogen] on what each precursor leaves on amorphous WO₃ with 4.1 OH per nm² (a model of tungsten's native oxide)", "what_changes": "the precursor"}, {"series": "Selective deposition: each co-reactant on what Mo(C₆H₆)₂ [bis(benzene)molybdenum] leaves on amorphous WO₃ with 4.1 OH per nm² (a model of tungsten's native oxide)", "what_changes": "the co-reactant"}], "method": {"slab": "The slab is a free film of fixed area, which a learned potential quenched from the melt, gave three split water molecules on top, and annealed. r²SCAN+rVV10 then relaxed it, and found no lower form in three anneals of 2 ps from 700 K. Its lower part is held, and its back is bare. It carries the product of the fastest first reaction that was found, Mo(C₆H₆)₂ → Mo(C₆H₆)* + C₆H₆. For this record DFT relaxed all but the 41 held atoms of the slab's 118 (MoW₂₄C₆H₁₂O₇₅), in a periodic cell of 13.00 by 13.00 Å at 120° (1.46 nm²) that is 30 Å high.", "dft": "Plane-wave PAW DFT, with a cutoff of 540 eV (around which the plane waves fade out), the Γ point alone, Gaussian smearing of 0.01 eV and a dipole correction. Each gas is one molecule in a box, at the same cutoff. Structures were converged on r²SCAN+rVV10's own forces, to 0.03 eV/Å unless a doubt says otherwise, by our optimiser, in which a learned potential only chooses the next point. Each energy is then a single point with a search for lower electronic states, magnetic ones included. The values in HSE06-D3(BJ), optB88-vdW and rev-vdW-DF2 are such single points on r²SCAN+rVV10's structures, and not those methods' own minima or saddles. ωB97M-V was run only where r²SCAN+rVV10 gives the slab a gap of over 1.2 eV in all the states concerned.", "search_for_poses": "The bound state is the lowest unreacted one that the searches for reactions met, so only places near the reacting sites were tried.", "search_for_reactions": "The sorts of reaction were chosen by rule, from the molecule's groups and the face's sites. Each was searched with the potential PET-MAD (PET-MAD-S 1.6, learned from r²SCAN without spin), with D3(BJ) added, from many docked starts at a few sites of each kind, by climbing from half-made bonds and by driving them. A second search with a learned potential proposed further paths. DFT followed the likeliest paths of the likeliest sorts, going by their tops and by how firmly their products are held. A product is its own path's, where one was joined, and a lower one may lie at another site. A saddle has a negative curvature in DFT, and was followed down on both sides. No barrier was searched for between the gas, the bound state and a path's own start. A lower path, or another reaction altogether, may exist.", "warnings": "The optimiser's points go through the program's interface for dynamics, which can warn of a trajectory's energy whenever the search jumps to an unrelated structure. A real change of electronic state at a given structure shows against its single point, and is then listed as a doubt.", "states": "All of these are r²SCAN+rVV10's, unless a key names another method. An atom's number is its place in the cell, and a bonded neighbour is any atom within about 1.3 times the sum of the covalent radii, which at a saddle can be a mere contact. Energies count from the surface before the step, with any arriving gas far away. An imaginary wavenumber is from DFT's curvature along a direction that the optimiser's model gave, so its size is a lower limit. Atoms' moments are Hirshfeld's. A slab's gap and edges are those of the whole thin slab at its k-points, surface states and underside included, so they aren't the material's own. Where a molecule has no bound empty level, its LUMO is a state of its box. The dipole is the whole cell's, and is positive where its positive end is on top. Lists of vibrations hold the other atoms still, and so can give a smaller imaginary one. Positions are those of the molecule and the atoms that hold it, with the vacuum along +z."}, "known_errors": ["This method's transition states missed our check against measurements: r²SCAN+rVV10 put 18 of 19, mostly of small molecules on silicon and metals, lower against the gas than experiments do, and was off by 0.38 eV on average (76% of their mean size, or 3.7 decades in a rate at 250 °C), and rev-vdW-DF2 by 0.30 eV (59%). A second check judged r²SCAN+rVV10's mean errors by pass marks that we fixed beforehand. Its measurements are mostly of small molecules, and its desorptions mostly of weakly bound ones, near 200 K. The 55 free-energy barriers to desorption from metals were 22% off, mostly too high, which passes, but is no better than guessing one value for all (rev-vdW-DF2 was 30% off, mostly too low, and misses). Without Au and Ag r²SCAN+rVV10's error is 32%, which would miss. The 31 on bare oxides and graphite were 18% off, which passes (rev-vdW-DF2 was 29% off, and misses). The 20 prefactors of desorption were 1.5 decades off, mostly too high, which only just passes, but is no better than guessing one value for all. The 16 free-energy barriers to a first reaction on metals were 26% off, mostly too low, which misses (rev-vdW-DF2 was 26% off, mostly too low, and misses). The 14 free-energy barriers to a layer's decomposition on metals were 51% off, mostly too high, which misses, and is no better than guessing one value for all (rev-vdW-DF2 was 50% off, and misses). The worst was four times too high, in a perfect layer that left its fragments no free site, and 3 more layers gave no value. The 10 chances that a precursor reacts at a collision were 4.2 decades off, too high in 8, which misses, and is no better than guessing one value for all (rev-vdW-DF2 was 4.0 decades off, too high in 8, and misses). About half of those references are our estimates from the dose that saturates a face, whereas the calculation is for its best site. The 12 chances that H₂ or CH₄ reacts at a collision with a metal were 1.6 decades off, too high in 12, which passes (rev-vdW-DF2 was 1.0 decades off, too high in 10, and passes). The 43 full layers' densities were 27% off, which misses. On metals the outcome was right for 42 of 43 molecules that react on heating, and 18 of 27 that leave whole, which misses. Another 5 of its slowest cases hadn't ended. No rate was checked for a precursor of Mo, Ru or Hf, on a native oxide, or for any precursor on a layer.", "In r²SCAN+rVV10, 39 bound states moved by 0.02 eV on average (1% of the binding), and by 0.2 eV at most. The tops of 34 fastest reactions moved by 0.11 eV (11% of the barrier): four were lower by 0.1 to 0.5 eV, and three were higher, the worst by 0.8 and 1.2 eV. Once a slower reaction's top fell by 0.5 eV, which made it the fastest. Both searches share their potentials and their rules for sites, so they can miss the same path.", "Outside the rates, energies are electronic ones, extrapolated to no smearing, with no zero-point, thermal or entropy terms and no spin–orbit coupling. They hold for this slab and coverage, and the slab's size wasn't varied for this case.", "The face is one ideal slab, without steps, defects or impurities other than any that its description names, and it carries one such molecule in each cell.", "These are calculated steps on ideal slabs, and no forecast of whether or where a film grows, even where the methods agree. A rule that we built on such steps called 22 of 50 published cases of selective deposition rightly (44%), where always saying “no selectivity” gets 25."], "doubts": ["This is one patch of 1.5 nm² of one glass, whose sites differ from each other and from other patches'. All of its W is W(VI), where a real native oxide has lower oxides and the metal beneath it, which can take or give electrons.", "The fragment is taken as given. By r²SCAN+rVV10 at 250 °C and 10 Pa it forms at 10^0.4 s⁻¹ for each site. That first reaction has doubts of its own.", "Some of these results are doubtful; see the notes after them."], "binding": {"value": {"quantity": "adsorption energy, which is negative where it binds. With its sign turned it's the barrier to desorption, if none lies in the way of adsorption", "eV": {"r²SCAN+rVV10": -0.1, "HSE06-D3(BJ)": -0.1, "optB88-vdW": -0.12, "rev-vdW-DF2": -0.1}, "agreement": "The slab's 4 methods with dispersion agree on the sign, and span 0.02 eV, about a value near zero."}, "held_by": "no bond or hydrogen bond, going by distances", "shortest_distances_Å": {"its H to the face's H": 2.07}, "states": {"the surface alone": {"bonded_neighbours_Å": {"H98": "O97 0.97"}, "bader_charges_e": {"H98": 0.62}, "gap_eV": {"r²SCAN+rVV10": 0.43, "HSE06-D3(BJ)": 0.95}, "band_edges_from_the_vacuum_eV": {"r²SCAN+rVV10": {"highest_filled": -4.86, "lowest_empty": -4.43}, "HSE06-D3(BJ)": {"highest_filled": -5.19, "lowest_empty": -4.24}}, "dipole_e_Å": 1.11}, "the free molecule": {"bonded_neighbours_Å": {"H119": "H120 0.74", "H120": "H119 0.74"}, "bader_charges_e": {"H119": 0.0, "H120": 0.0}, "homo_lumo_gap_eV": {"r²SCAN+rVV10": 10.91, "HSE06-D3(BJ)": 11.49}}, "the bound molecule": {"bonded_neighbours_Å": {"H98": "O97 0.96", "H119": "H120 0.75", "H120": "H119 0.75"}, "bader_charges_e": {"H98": 0.62, "H119": 0.01, "H120": 0.0, "sum over the atoms from the gas": 0.01}, "gap_eV": {"r²SCAN+rVV10": 0.41, "HSE06-D3(BJ)": 0.91}, "dipole_e_Å": 1.15}}, "vibrations": {"method": "r²SCAN+rVV10, harmonic, with imaginary wavenumbers written as negative", "moving_atoms": "H2", "zero_point_energy_less_the_reactants_eV": 0.07, "wavenumbers_per_cm": [4362, 445, 214, 206, 183, 144]}, "positions_Å": "O97 7.00 1.80 16.22; H98 7.69 1.25 16.61; H119 8.40 -0.29 17.78; H120 8.97 0.18 17.88"}, "notes_on_the_binding": ["HSE06-D3(BJ)'s values are less sure, since the program warned of the surface alone and the bound molecule (dispersion reference change)."], "reactions": [{"sort": "displacement of the fragment's C₆H₆", "equation": "Mo(C₆H₆)* + H₂ → Mo(H₂)* + C₆H₆", "reacting_bonds": {"where_the_path's_search_began": "at the grafted Mo", "bonds_to_form": ["Mo106–H120"], "bonds_to_break": ["Mo106–C107", "Mo106–C108", "Mo106–C109", "Mo106–C110", "Mo106–C111", "Mo106–C112"], "pairs_that_the_search_drew_together": ["Mo106–H119"], "bonds_free_to_break_or_stay": ["H119–H120"]}, "outcome": "Three saddles were found on the path.", "values": [{"quantity": "barrier, from the bound molecule to the highest saddle", "eV": {"r²SCAN+rVV10": 0.95, "HSE06-D3(BJ)": 0.94, "optB88-vdW": 0.72, "rev-vdW-DF2": 0.79}, "agreement": "The slab's 4 methods with dispersion span 0.23 eV, or 24% of r²SCAN+rVV10's value."}, {"quantity": "energy of the highest saddle, from the reactants apart", "eV": {"r²SCAN+rVV10": 0.86, "HSE06-D3(BJ)": 0.83, "optB88-vdW": 0.6, "rev-vdW-DF2": 0.7}, "agreement": "The slab's 4 methods with dispersion agree on the sign, and span 0.26 eV, or 30% of r²SCAN+rVV10's value."}, {"quantity": "reaction energy with all the products on the surface, from the reactants apart", "eV": {"r²SCAN+rVV10": 0.43, "HSE06-D3(BJ)": 0.4, "optB88-vdW": 0.3, "rev-vdW-DF2": 0.34}, "agreement": "The slab's 4 methods with dispersion agree on the sign, and span 0.13 eV, or 30% of r²SCAN+rVV10's value."}, {"quantity": "reaction energy with the by-product in the gas, from the reactants apart", "eV": {"r²SCAN+rVV10": 1.2, "HSE06-D3(BJ)": 1.17, "optB88-vdW": 1.05, "rev-vdW-DF2": 0.97}, "agreement": "The slab's 4 methods with dispersion agree on the sign, and span 0.23 eV, or 19% of r²SCAN+rVV10's value."}, {"quantity": "desorption energy of the by-product, which includes the surface's relaxation afterwards, with no barrier searched for", "eV": {"r²SCAN+rVV10": 0.77, "HSE06-D3(BJ)": 0.77, "optB88-vdW": 0.75, "rev-vdW-DF2": 0.63}, "agreement": "The slab's 4 methods with dispersion agree on the sign, and span 0.14 eV, or 18% of r²SCAN+rVV10's value."}], "notes": ["Where two minima follow each other on the path, the saddle between them wasn't located. They can differ in conformation or in bonding.", "HSE06-D3(BJ)'s values are less sure, since the program warned of the surface before the step, the path's start, saddle 1, saddle 2, saddle 3, the path's end and the surface after the step (dispersion reference change)."], "states": [{"state": "the path's start", "is": "a minimum", "energy_eV": -0.1, "lengths_Å": {"Mo106–H120": 4.98, "Mo106–C107": 2.33, "Mo106–C108": 2.34, "Mo106–C109": 2.26, "Mo106–C110": 2.29, "Mo106–C111": 2.31, "Mo106–C112": 2.19, "Mo106–H119": 5.49, "H119–H120": 0.75}, "bonded_neighbours_Å": {"Mo106": "O56 2.08, O8 2.11, O100 2.23, C112 2.19, C109 2.26, C110 2.29, C111 2.31, C107 2.33, C108 2.34", "C107": "H113 1.08, C108 1.39, C112 1.44, Mo106 2.33", "C108": "H114 1.08, C107 1.39, C109 1.43, Mo106 2.34", "C109": "H115 1.08, C110 1.43, C108 1.43, Mo106 2.26", "C110": "H116 1.08, C111 1.40, C109 1.43, Mo106 2.29", "C111": "H117 1.08, C110 1.40, C112 1.42, Mo106 2.31", "C112": "H118 1.08, C111 1.42, C107 1.44, Mo106 2.19", "H119": "H120 0.75", "H120": "H119 0.75"}, "bader_charges_e": {"Mo106": 1.44, "C107": -0.11, "C108": -0.08, "C109": -0.14, "C110": -0.11, "C111": -0.1, "C112": -0.15, "H119": 0.01, "H120": 0.0, "sum over the atoms from the gas": 0.01}, "gap_eV": {"r²SCAN+rVV10": 0.41, "HSE06-D3(BJ)": 0.91}}, {"state": "saddle 1", "is": "a saddle", "energy_eV": 0.52, "lengths_Å": {"Mo106–H120": 5.12, "Mo106–C107": 3.0, "Mo106–C108": 2.99, "Mo106–C109": 2.73, "Mo106–C110": 2.31, "Mo106–C111": 2.39, "Mo106–C112": 2.8, "Mo106–H119": 5.62, "H119–H120": 0.75}, "angles_deg": {"C107–Mo106–H120": 73, "C108–Mo106–H120": 96, "C109–Mo106–H120": 122, "C110–Mo106–H120": 129, "C111–Mo106–H120": 97, "C112–Mo106–H120": 73, "H119–H120–Mo106": 129}, "imaginary_wavenumber_per_cm": 58, "bonded_neighbours_Å": {"Mo106": "O8 2.02, O100 2.03, O56 2.05, C110 2.31, C111 2.39", "C107": "H113 1.08, C112 1.38, C108 1.42", "C108": "H114 1.08, C109 1.38, C107 1.42", "C109": "H115 1.08, C108 1.38, C110 1.42", "C110": "H116 1.08, C109 1.42, C111 1.43, Mo106 2.31", "C111": "H117 1.08, C112 1.41, C110 1.43, Mo106 2.39", "C112": "H118 1.08, C107 1.38, C111 1.41", "H119": "H120 0.75", "H120": "H119 0.75"}, "bader_charges_e": {"Mo106": 1.48, "C107": -0.05, "C108": -0.03, "C109": -0.02, "C110": -0.15, "C111": -0.13, "C112": -0.03, "H119": 0.0, "H120": 0.01}, "gap_eV": {"r²SCAN+rVV10": 0.59, "HSE06-D3(BJ)": 1.13}, "dipole_e_Å": 1.33}, {"state": "intermediate 1", "is": "a minimum", "energy_eV": 0.24, "lengths_Å": {"Mo106–H120": 5.16, "Mo106–C107": 3.45, "Mo106–C108": 3.1, "Mo106–C109": 2.57, "Mo106–C110": 2.25, "Mo106–C111": 2.53, "Mo106–C112": 3.22, "Mo106–H119": 5.63, "H119–H120": 0.75}, "other_bonds_since_the_reactants": "O52–Mo106 formed"}, {"state": "saddle 2", "is": "a saddle", "energy_eV": 0.63, "lengths_Å": {"Mo106–H120": 2.65, "Mo106–C107": 3.9, "Mo106–C108": 3.84, "Mo106–C109": 3.17, "Mo106–C110": 2.35, "Mo106–C111": 2.44, "Mo106–C112": 3.3, "Mo106–H119": 2.58, "H119–H120": 0.75}, "angles_deg": {"C107–Mo106–H120": 39, "C108–Mo106–H120": 43, "C109–Mo106–H120": 61, "C110–Mo106–H120": 80, "C111–Mo106–H120": 75, "C112–Mo106–H120": 53, "H119–H120–Mo106": 76}, "imaginary_wavenumber_per_cm": 188, "bonded_neighbours_Å": {"Mo106": "O100 2.01, O8 2.03, O56 2.07, O52 2.25, C110 2.35, C111 2.44", "C107": "H113 1.08, C112 1.37, C108 1.41", "C108": "H114 1.08, C109 1.37, C107 1.41", "C109": "H115 1.08, C108 1.37, C110 1.42", "C110": "H116 1.08, C111 1.42, C109 1.42, Mo106 2.35", "C111": "H117 1.08, C112 1.42, C110 1.42, Mo106 2.44", "C112": "H118 1.09, C107 1.37, C111 1.42", "H119": "H120 0.75", "H120": "H119 0.75"}, "bader_charges_e": {"Mo106": 1.57, "C107": -0.02, "C108": -0.01, "C109": 0.0, "C110": -0.15, "C111": -0.15, "C112": -0.03, "H119": 0.01, "H120": -0.01}, "gap_eV": {"r²SCAN+rVV10": 0.46, "HSE06-D3(BJ)": 0.98}, "dipole_e_Å": 1.16, "other_bonds_since_the_reactants": "O52–Mo106 formed"}, {"state": "intermediate 2", "is": "a minimum", "energy_eV": 0.58, "lengths_Å": {"Mo106–H120": 2.12, "Mo106–C107": 3.93, "Mo106–C108": 3.91, "Mo106–C109": 3.23, "Mo106–C110": 2.38, "Mo106–C111": 2.44, "Mo106–C112": 3.3, "Mo106–H119": 2.13, "H119–H120": 0.76}, "other_bonds_since_the_reactants": "O52–Mo106 formed"}, {"state": "intermediate 3", "is": "a minimum", "energy_eV": 0.25, "lengths_Å": {"Mo106–H120": 6.07, "Mo106–C107": 3.47, "Mo106–C108": 3.12, "Mo106–C109": 2.58, "Mo106–C110": 2.27, "Mo106–C111": 2.58, "Mo106–C112": 3.24, "Mo106–H119": 6.04, "H119–H120": 0.74}, "other_bonds_since_the_reactants": "O52–Mo106 formed"}, {"state": "saddle 3", "is": "a saddle", "energy_eV": 0.86, "lengths_Å": {"Mo106–H120": 2.82, "Mo106–C107": 3.98, "Mo106–C108": 3.57, "Mo106–C109": 2.87, "Mo106–C110": 2.58, "Mo106–C111": 3.13, "Mo106–C112": 3.79, "Mo106–H119": 2.74, "H119–H120": 0.75}, "angles_deg": {"C107–Mo106–H120": 89, "C108–Mo106–H120": 101, "C109–Mo106–H120": 92, "C110–Mo106–H120": 63, "C111–Mo106–H120": 53, "C112–Mo106–H120": 69, "H119–H120–Mo106": 76}, "imaginary_wavenumber_per_cm": 65, "bonded_neighbours_Å": {"Mo106": "O8 1.99, O100 2.00, O56 2.07, O52 2.24, C110 2.58", "C107": "H113 1.08, C108 1.39, C112 1.40", "C108": "H114 1.08, C107 1.39, C109 1.39", "C109": "H115 1.08, C108 1.39, C110 1.40", "C110": "H116 1.09, C109 1.40, C111 1.41, Mo106 2.58", "C111": "H117 1.08, C112 1.39, C110 1.41", "C112": "H118 1.08, C111 1.39, C107 1.40", "H119": "H120 0.75", "H120": "H119 0.75"}, "bader_charges_e": {"Mo106": 1.51, "C107": -0.01, "C108": 0.01, "C109": -0.04, "C110": -0.14, "C111": -0.03, "C112": -0.02, "H119": 0.03, "H120": -0.03}, "gap_eV": {"r²SCAN+rVV10": 0.38, "HSE06-D3(BJ)": 0.91}, "dipole_e_Å": 1.29, "other_bonds_since_the_reactants": "O52–Mo106 formed"}, {"state": "the path's end", "is": "a minimum", "energy_eV": 0.43, "lengths_Å": {"Mo106–H120": 1.82, "Mo106–C107": 4.15, "Mo106–C108": 3.77, "Mo106–C109": 3.06, "Mo106–C110": 2.73, "Mo106–C111": 3.26, "Mo106–C112": 3.93, "Mo106–H119": 1.81, "H119–H120": 0.89}, "bonded_neighbours_Å": {"Mo106": "H119 1.81, H120 1.82, O8 2.04, O100 2.05, O56 2.08, O52 2.25", "C107": "H113 1.08, C108 1.39, C112 1.40", "C108": "H114 1.08, C107 1.39, C109 1.39", "C109": "H115 1.08, C108 1.39, C110 1.40", "C110": "H116 1.09, C109 1.40, C111 1.40", "C111": "H117 1.08, C112 1.39, C110 1.40", "C112": "H118 1.08, C111 1.39, C107 1.40", "H119": "H120 0.89, Mo106 1.81", "H120": "H119 0.89, Mo106 1.82"}, "bader_charges_e": {"Mo106": 1.47, "C107": -0.01, "C108": 0.0, "C109": -0.02, "C110": -0.12, "C111": -0.02, "C112": -0.02, "H119": -0.06, "H120": -0.07}, "gap_eV": {"r²SCAN+rVV10": 0.63, "HSE06-D3(BJ)": 1.14}, "dipole_e_Å": 1.22, "other_bonds_since_the_reactants": "O52–Mo106 formed"}, {"state": "the surface after the step", "is": "a minimum", "lengths_Å": {"Mo106–H120": 1.84, "Mo106–H119": 1.84, "H119–H120": 0.88}, "bonded_neighbours_Å": {"Mo106": "H120 1.84, H119 1.84, O100 1.99, O8 2.04, O56 2.08, O52 2.23", "H119": "H120 0.88, Mo106 1.84", "H120": "H119 0.88, Mo106 1.84"}, "bader_charges_e": {"Mo106": 1.45, "H119": -0.05, "H120": -0.06}, "gap_eV": {"r²SCAN+rVV10": 0.73, "HSE06-D3(BJ)": 1.21}, "band_edges_from_the_vacuum_eV": {"r²SCAN+rVV10": {"highest_filled": -5.62, "lowest_empty": -4.89}, "HSE06-D3(BJ)": {"highest_filled": -5.89, "lowest_empty": -4.68}}, "dipole_e_Å": 0.77, "other_bonds_since_the_reactants": "O52–Mo106 formed"}, {"state": "the leaving gas", "is": "a molecule of C₆H₆", "bonded_neighbours_Å": {"C107": "H113 1.08, C112 1.39, C108 1.39", "C108": "H114 1.08, C109 1.39, C107 1.39", "C109": "H115 1.08, C108 1.39, C110 1.39", "C110": "H116 1.08, C111 1.39, C109 1.39", "C111": "H117 1.08, C110 1.39, C112 1.39", "C112": "H118 1.08, C107 1.39, C111 1.39"}, "bader_charges_e": {"C107": -0.01, "C108": -0.01, "C109": -0.01, "C110": -0.01, "C111": -0.01, "C112": -0.01}, "homo_lumo_gap_eV": {"r²SCAN+rVV10": 5.53, "HSE06-D3(BJ)": 6.27}}], "vibrations_at_its_top": {"method": "r²SCAN+rVV10, harmonic, with imaginary wavenumbers written as negative", "moving_atoms": "C6H8", "zero_point_energy_less_the_reactants_eV": 0.1, "wavenumbers_per_cm": [4328, 3196, 3189, 3184, 3174, 3166, 3153, 1611, 1601, 1502, 1499, 1378, 1360, 1200, 1195, 1179, 1060, 1051, 1030, 1023, 1004, 998, 977, 892, 876, 725, 709, 616, 612, 513, 423, 419, 414, 325, 228, 188, 144, 110, 98, 59, 37, -44]}, "positions_Å": {"saddle 3": "O8 9.50 5.56 14.72; O52 7.09 6.39 16.48; O56 9.72 3.13 16.78; O100 7.12 4.00 16.95; Mo106 8.81 4.96 16.48; C107 10.37 3.31 19.75; C108 9.01 3.62 19.79; C109 8.57 4.87 19.34; C110 9.48 5.80 18.83; C111 10.85 5.48 18.80; C112 11.29 4.24 19.26; H113 10.71 2.34 20.09; H114 8.30 2.90 20.17; H115 7.52 5.12 19.40; H116 9.15 6.81 18.59; H117 11.57 6.21 18.45; H118 12.34 4.00 19.24; H119 10.10 7.38 16.60; H120 10.75 7.01 16.63", "the surface after the step": "O8 9.54 5.58 14.69; O52 7.08 6.38 16.43; O56 9.71 3.13 16.80; O100 7.13 4.03 16.94; Mo106 8.83 4.99 16.50; H119 9.99 6.31 17.04; H120 10.51 5.61 16.89"}}, {"sort": "scission of its H–H bond across the fragment's bond to the face", "equation": "Mo(C₆H₆)* + H₂ → MoH(C₆H₆)* + H*, with that H on an atom that held the fragment", "reacting_bonds": {"where_the_path's_search_began": "with its hydrogen going to an O atom bonded to one Mo and two W", "bonds_to_form": ["H120–O8", "Mo106–H119"], "bonds_to_break": ["H119–H120"], "bonds_free_to_break_or_stay": ["Mo106–O8"]}, "outcome": "Two saddles were found on the path.", "doubts": ["Some of these results are doubtful; see the notes after them."], "values": [{"quantity": "barrier, from the bound molecule to the highest saddle", "eV": {"HSE06-D3(BJ)": 1.17, "optB88-vdW": 0.97, "rev-vdW-DF2": 0.95}}, {"quantity": "energy of the highest saddle, from the reactants apart", "eV": {"HSE06-D3(BJ)": 1.07, "optB88-vdW": 0.85, "rev-vdW-DF2": 0.85}}, {"quantity": "reaction energy with all the products on the surface, from the reactants apart", "eV": {"r²SCAN+rVV10": 0.52, "HSE06-D3(BJ)": 0.47, "optB88-vdW": 0.43, "rev-vdW-DF2": 0.35}, "agreement": "The slab's 4 methods with dispersion agree on the sign, and span 0.17 eV, or 33% of r²SCAN+rVV10's value."}], "notes": ["Where two minima follow each other on the path, the saddle between them wasn't located. They can differ in conformation or in bonding.", "HSE06-D3(BJ)'s values are less sure, since the program warned of the surface before the step, saddle 1, saddle 2, the path's end and the adsorbed complex (dispersion reference change)."], "states": [{"state": "saddle 1", "is": "a saddle", "lengths_Å": {"H120–O8": 2.05, "Mo106–H119": 2.58, "H119–H120": 0.75, "Mo106–O8": 3.07}, "angles_deg": {"H119–H120–O8": 143, "Mo106–O8–H120": 52, "H120–H119–Mo106": 69, "O8–Mo106–H119": 56}, "imaginary_wavenumber_per_cm": 279, "bonded_neighbours_Å": {"O8": "W73 1.85, W69 2.10", "Mo106": "O52 2.02, O56 2.09, O100 2.09, C107 2.16, C112 2.26, C110 2.30, C108 2.38, C111 2.40, C109 2.40", "H119": "H120 0.75", "H120": "H119 0.75"}, "bader_charges_e": {"O8": -1.16, "Mo106": 1.74, "H119": 0.03, "H120": -0.02, "sum over the atoms from the gas": 0.0}, "moments_muB": {"cell": 0.0, "W41": 0.38, "W33": -0.19, "W69": -0.14, "W81": -0.14}, "gap_eV": {"r²SCAN+rVV10": 0.25, "HSE06-D3(BJ)": 0.51}, "dipole_e_Å": 1.74, "other_bonds_since_the_reactants": "O52–Mo106 formed"}, {"state": "the path's end", "is": "a minimum", "energy_eV": 0.52, "lengths_Å": {"Mo106–H119": 1.7, "H119–H120": 1.27, "Mo106–O8": 3.31}, "bonded_neighbours_Å": {"Mo106": "H119 1.70, O100 2.07, O52 2.10, O56 2.17, C107 2.21, C110 2.23, C108 2.33, C109 2.35, C112 2.37, C111 2.38", "H119": "Mo106 1.70", "H120": "O8 1.02"}, "bader_charges_e": {"O8": -1.23, "Mo106": 1.65, "H119": -0.31, "H120": 0.55, "sum over the atoms from the gas": 0.24}, "moments_muB": {"cell": 0.0, "W17": 0.29, "W41": 0.27, "W33": -0.22, "W69": -0.18}, "gap_eV": {"r²SCAN+rVV10": 0.29, "HSE06-D3(BJ)": 0.6}, "dipole_e_Å": 1.59, "other_bonds_since_the_reactants": "O52–Mo106 formed"}], "notes_on_the_results": {"doubts": ["Another proposed path, which might be lower, came to nothing in DFT. The path has a hump, at which no saddle was found.", "The total spin changes between the reactants apart and the path's start. The crossing between the spin states wasn't calculated, and may lie higher or slow the step.", "The total spin changes between the path's start and saddle 1. The crossing between the spin states wasn't calculated, and may lie higher or slow the step.", "The program warned of the electronic state or energy of the path's start (changed order)."]}}, {"sort": "transfer of its hydrogen to the fragment's C₆H₆", "equation": "Mo(C₆H₆)* + H₂ → MoH(C₆H₆·H)*, with further changes of bonds", "outcome": "DFT joined no sound path from the reactants to the product. Nor did it find a saddle near the proposed top.", "doubts": ["Some of these results are doubtful; see the notes after them."], "values": [{"quantity": "barrier, from the bound molecule to the constrained top", "eV": {"HSE06-D3(BJ)": 1.29, "optB88-vdW": 1.26, "rev-vdW-DF2": 1.18}}, {"quantity": "energy of the constrained top, from the reactants apart", "eV": {"HSE06-D3(BJ)": 1.19, "optB88-vdW": 1.14, "rev-vdW-DF2": 1.08}}, {"quantity": "reaction energy with all the products on the surface, from the reactants apart", "eV": {"r²SCAN+rVV10": -0.08, "HSE06-D3(BJ)": -0.21, "optB88-vdW": 0.23, "rev-vdW-DF2": 0.27}, "agreement": "The slab's 4 methods with dispersion disagree on the sign, and span 0.48 eV, about a value near zero."}], "notes": ["HSE06-D3(BJ)'s values are less sure, since the program warned of the surface before the step, the surface after the step and the constrained top (dispersion reference change)."], "states": [{"state": "the constrained top", "lengths_Å": {"H120–C108": 1.27, "Mo106–H119": 1.68, "H119–H120": 1.33, "Mo106–C108": 2.18}, "bonded_neighbours_Å": {"Mo106": "H119 1.68, H120 1.77, O56 2.09, O100 2.11, O8 2.25, C108 2.18, C107 2.25, C111 2.30, C109 2.32, C112 2.32, C110 2.34", "C108": "H114 1.09, H120 1.27, C107 1.47, C109 1.47, Mo106 2.18", "H119": "Mo106 1.68", "H120": "C108 1.27, Mo106 1.77"}, "bader_charges_e": {"Mo106": 1.71, "C108": -0.11, "H119": -0.17, "H120": 0.03}, "moments_muB": {"cell": 0.0, "W41": 0.25, "W69": -0.22, "W17": 0.2, "W33": -0.19}, "gap_eV": {"r²SCAN+rVV10": 0.21, "HSE06-D3(BJ)": 0.45}, "dipole_e_Å": 1.6}, {"state": "the surface after the step", "is": "a minimum", "energy_eV": -0.08, "lengths_Å": {"H120–C108": 1.09, "Mo106–H119": 2.05, "H119–H120": 2.39, "Mo106–C108": 2.88}, "bonded_neighbours_Å": {"Mo106": "O56 2.03, O100 2.14, O8 2.18, H119 2.05, C112 2.18, C110 2.25, C109 2.26, C111 2.27, C107 2.40", "C108": "H120 1.09, H114 1.10, C109 1.52, C107 1.53", "H119": "C107 1.17, Mo106 2.05", "H120": "C108 1.09"}, "bader_charges_e": {"Mo106": 1.74, "C108": 0.08, "H119": -0.06, "H120": 0.06, "sum over the atoms from the gas": 0.0}, "moments_muB": {"cell": 0.0, "Mo106": 1.64, "W17": -0.37, "W69": -0.3, "W41": -0.25}, "gap_eV": {"r²SCAN+rVV10": 0.29, "HSE06-D3(BJ)": 0.69}, "band_edges_from_the_vacuum_eV": {"r²SCAN+rVV10": {"highest_filled": -4.34, "lowest_empty": -4.05}, "HSE06-D3(BJ)": {"highest_filled": -4.59, "lowest_empty": -3.9}}, "dipole_e_Å": 1.38, "other_bonds_since_the_reactants": "O97–H101 and C107–H119 formed, and O100–H101 parted"}], "notes_on_the_results": {"doubts": ["Its top is no saddle, but a structure on the way that stands in for one, so it's rough.", "By the surface after the step, C107–H119 formed, and O100–H101 parted too. The energies include that.", "The program warned of the electronic state or energy of the surface after the step (unconfirmed state).", "The single point of the constrained top, whose energy is the one used, lies 0.09 eV below the run that made its structure, so the two are probably in different electronic states."]}}], "rates": {"about": "Rates are by transition-state theory, from each named method's energies on r²SCAN+rVV10's structures, with a value for each temperature. The spread is the range of the methods' logarithms. rev-vdW-DF2 and optB88-vdW are close kin, so their agreement shows little. Gases are ideal, with their translation, rigid rotation, symmetry number and spin. Calculated vibrations are r²SCAN+rVV10's harmonic ones, of the whole molecule and of the surface's light atoms that it engages. A small imaginary one counts as real, and any under 50 cm⁻¹ is raised to that. Estimated vibrations come from a rule of ours, which turns a gas's rigid motions into soft vibrations and is fitted to calculated ones, so their prefactors are only typical ones. On 919 calculated states, most of them outside that fit, it misses the free energy's thermal part by 12% on average (about 13-fold in a rate at 280 °C), and by far more with bulky ligands, so it's shifted to match a like calculated state where there is one. Where H₂ meets a precursor's fragment, the estimate for a top or an added product is instead the median of the like calculated ones, which misses those by 7% on average. Every site is taken to cover 0.2 nm², to match the calculated one, to ignore its neighbours and to trap each molecule that strikes it while it's empty. Desorption follows from that by detailed balance. “At once” marks a constant over kT/h, about 10¹³ s⁻¹, where this theory fails and no spread is given. A reaction's rate is how fast an unreacted site is converted for good, if that were its only reaction. A product can fall back until its by-product leaves, or until a further step uses it up, which is assumed to take a second. Only the time that a site spends unreacted is counted, so a rate can exceed that step's. The rate includes the wait for a molecule, so it can't exceed the collisions, and methods that all reach that limit may still differ on the barrier. Tunnelling, other conformers and a weakly bound molecule's free gliding are left out, so the spread isn't the whole error. These are single steps on an ideal face, and not rates of growth.", "celsius": [150, 250, 350, 450], "log10_collisions_with_a_site_per_second": [5.3, 5.2, 5.2, 5.1], "the_whole_molecule": {"vibrations": "calculated", "entropy_of_adsorption_J_per_mol_K_at_250_C_and_1_bar": -83, "desorption": {"log10_rate_constant_per_second": {"r²SCAN+rVV10": ["at once", "at once", "at once", "at once"], "rev-vdW-DF2": ["at once", "at once", "at once", "at once"], "optB88-vdW": ["at once", "at once", 13.1, 13.1], "HSE06-D3(BJ)": ["at once", "at once", "at once", "at once"]}}, "log10_share_of_sites_taken_if_it_did_not_react": {"r²SCAN+rVV10": [-8.1, -8.1, -8.2, -8.2], "rev-vdW-DF2": [-8.1, -8.1, -8.2, -8.2], "optB88-vdW": [-7.7, -7.9, -7.9, -8.0], "HSE06-D3(BJ)": [-8.0, -8.1, -8.1, -8.1], "spread": [0.4, 0.2, 0.3, 0.2]}}, "reactions": [{"equation": "Mo(C₆H₆)* + H₂ → Mo(H₂)* + C₆H₆", "vibrations": "calculated", "over_its_transition_state_from_the_bound_molecule": {"log10_prefactor_per_second_at_250_C": 13.3, "log10_rate_constant_per_second": {"r²SCAN+rVV10": [1.6, 3.8, 5.3, 6.4], "rev-vdW-DF2": [5.3, 6.6, 7.5], "optB88-vdW": [4.3, 6.0, 7.2, 8.0], "HSE06-D3(BJ)": [1.8, 4.0, 5.5, 6.6]}}, "log10_reverse_rate_constant_per_second": {"r²SCAN+rVV10": [8.8, 9.7, 10.4, 10.9], "rev-vdW-DF2": [9.6, 10.4, 10.9, 11.4], "optB88-vdW": [10.2, 10.9, 11.4, 11.7], "HSE06-D3(BJ)": [8.7, 9.6, 10.3, 10.8], "spread": [1.3, 0.9]}, "desorption_of_its_by_product": {"log10_prefactor_per_second_at_250_C": 15.7, "log10_rate_constant_per_second": {"r²SCAN+rVV10": [8.0, 9.5, 10.5, 11.2], "rev-vdW-DF2": [9.6, 10.8, 11.6, 12.1], "optB88-vdW": [8.2, 9.7, 10.6, 11.3], "HSE06-D3(BJ)": [8.0, 9.5, 10.5, 11.1], "spread": [1.6, 1.3]}}, "log10_chance_that_a_colliding_molecule_reacts_before_it_leaves": {"r²SCAN+rVV10": [-12.6, -8.3, -7.1], "rev-vdW-DF2": [-10.1, -8.1, -6.8, -5.8], "optB88-vdW": [-10.7, -8.3, -6.8, -5.7], "HSE06-D3(BJ)": [-12.2, -9.7, -8.0, -6.9]}, "log10_rate_per_site_per_second_if_it_were_the_only_reaction": {"r²SCAN+rVV10": [-7.3, -4.7, -3.1, -1.9], "rev-vdW-DF2": [-4.9, -2.9, -1.6, -0.7], "optB88-vdW": [-5.5, -3.1, -1.6, -0.5], "HSE06-D3(BJ)": [-7.0, -2.9, -1.7]}}, {"equation": "Mo(C₆H₆)* + H₂ → MoH(C₆H₆)* + H*, with that H on an atom that held the fragment", "note": "By r²SCAN+rVV10 at 150 °C its product mostly falls back, so its rate rests on the assumed further step, and would be higher if that is quicker.", "vibrations": "calculated and estimated", "over_its_transition_state_from_the_bound_molecule": {"log10_prefactor_per_second_at_250_C": 12.2, "log10_rate_constant_per_second": {"rev-vdW-DF2": [3.1, 4.6, 5.7], "optB88-vdW": [0.7, 2.9, 4.4, 5.5], "HSE06-D3(BJ)": [-1.6, 2.8, 4.1]}}, "log10_rate_per_site_per_second_if_it_were_the_only_reaction": {"r²SCAN+rVV10": [-18.5, -16.9, -15.9, -15.2], "rev-vdW-DF2": [-16.5, -15.4, -14.6, -14.0], "optB88-vdW": [-17.4, -16.1, -15.2, -14.6], "HSE06-D3(BJ)": [-17.9, -16.5, -15.5, -14.9], "spread": [2.0, 1.3, 1.2]}}, {"equation": "Mo(C₆H₆)* + H₂ → MoH(C₆H₆·H)*, with further changes of bonds", "note": "A constrained structure stands in for its transition state, so its rate is rough. By r²SCAN+rVV10 at 250 °C its product mostly falls back, so its rate rests on the assumed further step, and would be higher if that is quicker.", "vibrations": "calculated and estimated", "over_its_transition_state_from_the_bound_molecule": {"log10_prefactor_per_second_at_250_C": 10.9, "log10_rate_constant_per_second": {"rev-vdW-DF2": [-2.8, -0.2, 1.6, 2.9], "optB88-vdW": [-3.7, -0.9, 2.3], "HSE06-D3(BJ)": [-4.1, -1.2, 0.7, 2.1]}}, "log10_rate_per_site_per_second_if_it_were_the_only_reaction": {"r²SCAN+rVV10": [-11.2, -11.1, -11.0], "rev-vdW-DF2": [-15.5, -14.6, -14.0, -13.5], "optB88-vdW": [-15.0, -14.2, -13.6, -13.2], "HSE06-D3(BJ)": [-12.1, -10.1]}}]}, "notes_on_the_results": {"doubts": ["D3's coefficients for W switch near these structures, by a step of about 0.13 eV for each such atom, so HSE06-D3(BJ)'s values are less sure."]}, "run_times": ["r²SCAN+rVV10 relaxation, with the learned potential PET-MAD choosing the steps, 23 runs (108 to 120 atoms): 158 to 2,329 s each on 16 vCPUs (AMD EPYC, Intel Xeon).", "r²SCAN+rVV10 single point, with a search for lower electronic states, 41 runs (108 to 120 atoms): 133 to 1,572 s each on 16 vCPUs (AMD EPYC, Intel Xeon).", "r²SCAN+rVV10 relaxation of a molecule in the DFT code, with the learned potential PET-MAD choosing the steps, 2 runs (2 to 12 atoms): 13 to 45 s each on 8 vCPUs (AMD EPYC, Intel Xeon).", "r²SCAN+rVV10 single point of a molecule in the DFT code, with a search for lower electronic states, 2 runs (2 to 12 atoms): 18 to 80 s each on 8 vCPUs (AMD EPYC).", "search for the step's paths with the learned potential PET-MAD and D3(BJ), 3 runs (120 atoms): 3,391 to 4,480 s each on 16 vCPUs (Intel Xeon).", "first guesses at the step's saddles with the learned potential PET-MAD and D3(BJ), 3 runs (120 atoms): 193 to 533 s each on 16 vCPUs (AMD EPYC, Intel Xeon).", "searches for saddles and their ends with a learned potential, and not DFT, 9 runs (120 atoms): 2 to 329 s each on one shared H100.", "turning groups about their bonds, with no energies, 3 runs: 2 s each on 4 vCPUs (Intel Xeon).", "checks of the proposed structures with the learned potential PET-MAD and D3(BJ), 3 runs (120 atoms): 346 to 618 s each on 8 vCPUs (AMD EPYC, Intel Xeon).", "r²SCAN+rVV10 search for saddles and their ends in the DFT code, with the learned potential PET-MAD choosing the steps, 4 runs (120 atoms): 2,218 to 14,986 s each on 32 vCPUs (AMD EPYC, Intel Xeon).", "anneals by molecular dynamics, and relaxations with a learned potential, and not DFT, 3 runs (108 to 120 atoms): 21 to 65 s each on one shared H100.", "rev-vdW-DF2 single point of a molecule in the DFT code, with a search for lower electronic states, 2 runs (2 to 12 atoms): 10 to 50 s each on 8 vCPUs (AMD EPYC).", "optB88-vdW single point of a molecule in the DFT code, with a search for lower electronic states, 2 runs (2 to 12 atoms): 10 to 53 s each on 8 vCPUs (AMD EPYC).", "HSE06-D3(BJ) single point of a molecule in the DFT code, with a search for lower electronic states, 2 runs (2 to 12 atoms): 9 to 66 s each on 8 vCPUs (AMD EPYC).", "rev-vdW-DF2 single point, with a search for lower electronic states, 3 runs (118 to 120 atoms): 97 to 191 s each on 16 vCPUs (AMD EPYC).", "optB88-vdW single point, with a search for lower electronic states, 3 runs (118 to 120 atoms): 84 to 242 s each on 16 vCPUs (AMD EPYC).", "HSE06-D3(BJ) single point, with a search for lower electronic states, 3 runs (118 to 120 atoms): 441 to 606 s each on 16 vCPUs (AMD EPYC, Intel Xeon).", "rev-vdW-DF2 single points on 4 structures in the DFT code, with a search for lower electronic states (120 atoms): 454 s on 16 vCPUs (AMD EPYC).", "optB88-vdW single points on 4 structures in the DFT code, with a search for lower electronic states (120 atoms): 1,284 s on 16 vCPUs (Intel Xeon).", "HSE06-D3(BJ) single points on 4 structures in the DFT code, with a search for lower electronic states (120 atoms): 2,344 s on 16 vCPUs (AMD EPYC).", "search for the lowest product with the learned potential PET-MAD and D3(BJ) (120 atoms): 376 s on 16 vCPUs (AMD EPYC).", "r²SCAN+rVV10 search near a path's top in the DFT code, with the learned potential PET-MAD choosing the steps (120 atoms): 283 s on 16 vCPUs (AMD EPYC).", "rev-vdW-DF2 single points on 6 structures in the DFT code, with a search for lower electronic states (120 atoms): 607 s on 16 vCPUs (AMD EPYC).", "optB88-vdW single points on 6 structures in the DFT code, with a search for lower electronic states (120 atoms): 699 s on 16 vCPUs (AMD EPYC).", "HSE06-D3(BJ) single points on 6 structures in the DFT code, with a search for lower electronic states (120 atoms): 5,292 s on 16 vCPUs (AMD EPYC).", "r²SCAN+rVV10 force constants by finite differences in the DFT code, 5 runs (108 to 120 atoms): 131 to 2,355 s each on 16 vCPUs (AMD EPYC, Intel Xeon).", "r²SCAN+rVV10 force constants by finite differences in the DFT code, 2 runs (2 to 12 atoms): 25 to 418 s each on 8 vCPUs (AMD EPYC, Intel Xeon)."]}